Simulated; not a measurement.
{"formula": "Hf2Pd9Bi", "space_group": "P4/mmm", "property": "optical response and colour of a metal", "method": {"name": "r²SCAN", "program": "dft", "known_error": "In our tests on 21 metals, its reflectance near 633 nm missed the measured one by 4 percentage points in the median, but by 19 to 28 in copper, TiN and AuAl₂, and in an earlier test by 38 in VN."}, "notes": ["The spectrum is that of independent particles, without local fields or spin–orbit coupling. The free electrons' damping isn't calculated, but taken as 0.1 eV. The transitions between bands are smeared by 0.1 eV, and their lifetimes, which would smooth peaks and dips, are left out.", "A reflectance is a flat surface's at normal incidence, and the colour is that of its mirror reflection in daylight. They and ε are means over polarisations. The film is free-standing and has that mean ε, and the sunlight is AM1.5G. The sphere is far smaller than the wavelength, and a value for a range is a mean over photon energy.", "The lowest plasmon is taken as the first energy at which ε₁ rises through zero with an ε₂ under 2, or under 5 if that zero is sharp."], "values": {"unscreened_plasma_energy_of_free_electrons_eV": 2.53, "least_unscreened_plasma_energy_over_polarisations_eV": 1.63, "polarisation_of_plasmon_and_onset": "across c", "lowest_plasmon_eV": null, "interband_onset_eV": null, "reflectance_percent": {"450 nm": 61, "550 nm": 59, "633 nm": 56, "650 nm": 55}, "permittivity_at_633_nm": {"ε1": 14, "ε2": 30}, "interband_ε2": {"0.5 eV": 26, "0.75 eV": 33, "1 eV": 25, "1.25 eV": 28, "1.5 eV": 29, "2 eV": 30, "3 eV": 20, "5 eV": 7.7}, "colour_CIELAB": {"L*": 81, "a*": -2, "b*": -2, "C*": 3}, "sunlight_absorbed_by_an_opaque_piece_percent": 43, "daylight_through_a_10_nm_film_percent": 12, "width_of_hyperbolic_range_eV": 0.0, "absorption_of_a_small_sphere_in_water_um2_per_um3": {"400 to 700 nm": 9.2, "700 to 1350 nm": 3.1}, "mean_interband_ε2_from_800_to_2500_nm": 28}, "structure": {"cell": {"a": 4.011, "c": 12.143}, "sites": [["Hf", "2g", 0, 0, 0.3368], ["Pd", "1c", 0.5, 0.5, 0], ["Pd", "2e", 0, 0.5, 0.5], ["Pd", "2h", 0.5, 0.5, 0.3382], ["Pd", "4i", 0, 0.5, 0.1787], ["Bi", "1a", 0, 0, 0]], "relaxed_in": "r²SCAN", "starting_structure": "a calculated one from the Alexandria database"}, "ground_state": {"method": "r²SCAN", "program": "dft", "energy_above_hull_meV_per_atom": 5, "magnetic_order": "none"}, "notes_on_the_results": {"notes": ["The free electrons' plasma energy is 2.53 eV (2.9 across c and 1.6 along c). The plasmon is given for light polarised across c, where the crystal conducts best. That polarisation's ε₁ first rises through zero at 0.42 eV, but with an ε₂ of 40 that is too damped to count as a plasmon. That polarisation has no plasmon up to 24 eV.", "Up to 8 eV, the mean ε₂ of the transitions between bands has local peaks of 33 at 0.8 eV and 35 at 2.3 eV. For light polarised across c, the ε₂ of the transitions between bands is already over 1 at 0.3 eV, the lowest energy that is looked at, so no onset is given.", "At 633 nm, depending on the polarisation, it reflects 57% across c and 52% along c, a contrast of 5 points.", "The absorption of a small sphere of it in water has no strong, clear peak between 0.5 and 5 eV, but rises to 70 μm² per μm³ by 5 eV. The sphere's plasmon needs ε₁ near −3.5 and a small ε₂.", "From 0.3 eV, the lowest energy that is looked at, to 0.41 eV, ε₁ is negative for one polarisation and positive for another, and that is the widest of several such stretches. But to count as hyperbolic it has to be larger in size than ε₂ in both, and no such range is 0.05 eV wide. Within that stretch it comes nearest at 0.30 eV, where ε is −35 + 58i across c and 24 + 21i along c."]}, "run_times": {"this_property": ["r²SCAN single point with independent-particle optics (12 atoms, 324 k-points, 162-point k-mesh for the optics, 230 bands, k·p interpolation between the k-points): 3.7 min on 4 vCPUs (AMD EPYC)."]}}